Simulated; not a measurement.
{"formula": "NiPtAl", "space_group": "I4mm", "property": "Bader charges", "method": {"name": "r²SCAN, with Bader's analysis of the density", "program": "our DFT code", "known_error": "In our tests on over 100 crystals, our DFT code's and VASP's mean charges of an element differed by 0.01 e in the median, and by about 0.3 e at most, in perchlorates, where our DFT code's match a calculation with all the electrons."}, "notes": ["A Bader charge is not an oxidation state: in a salt it's usually smaller, and in an alloy it also counts how the atoms share the space.", "Our own script averages the atoms' charges, and gives any maximum of the density on a bond between two like atoms of a non-metal or metalloid to those atoms.", "Electrons between the atoms, as in an electride, count as an atom's unless the density has a maximum there.", "The values leave out spin–orbit coupling."], "structure": {"cell": {"a": 2.868, "c": 9.404}, "sites": [["Ni", "2a", 0, 0, 0], ["Pt", "2a", 0, 0, 0.3114], ["Al", "2a", 0, 0, 0.6417]], "relaxed_in": "r²SCAN", "starting_structure": "a calculated one from the Alexandria database"}, "values": {"mean_charges_e": {"Ni": -0.8, "Pt": -1.31, "Al": 2.11}, "mean_basin_volumes_Å3": {"Ni": 14.0, "Pt": 19.8, "Al": 4.8}}, "ground_state": {"method": "r²SCAN", "program": "our DFT code", "energy_above_hull_meV_per_atom": 112, "magnetic_order": "none"}, "run_times": {"this_property": ["Our DFT code, r²SCAN single point with Bader charges (3 atoms, 6,561 k-points): 32 s on 4 vCPUs (Intel Xeon)."]}}